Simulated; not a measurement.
{"formula": "Tl4WF7", "space_group": "C2/m", "property": "orbital make-up of the electronic states", "method": {"name": "r²SCAN+U (U = 3 eV on W), with Löwdin's projections of the states", "program": "our DFT code", "known_error": "In our tests on eleven compounds of Cr to Ni, VASP's U, which acts on other orbitals than our DFT code's, gave the d states 1 to 9 points more of the valence edge, in one made the lowest empty state another band's, and moved the d states' centre up by up to 0.4 eV and the anion's p down by up to 0.6 in the five where those were compared, while another choice of orbitals often changes a share by 10 to 60% of itself."}, "notes": ["Our DFT code projects the states on free atoms' orbitals, made orthogonal by Löwdin's method, and our own script averages over energy, so counts and shares are approximate.", "A shell's centre is the mean energy of the middle 80% of its filled states, over all its element's atoms, and its marks are the means around their 10% and 90% points. Its count includes its share of the bonds, so a formally empty shell has one too.", "What a shell has below the lowest energy that is counted, as in the 2s bands of N, O and F, is left out, so its count can be short.", "Energies are from the valence-band top, and states are counted down to −12 eV, or −17 for Tl 6s. A shell may have gaps between its marks, so its centre is a mean and needn't be a level. Weight in a distant band can pull a mark far out, and the centre too.", "The U lowers the filled states of the shell that it acts on and raises the empty ones, so these figures depend on its size.", "The shares of the highest filled and the lowest empty state are means over any states that are degenerate with them. Those within 0.3 eV can differ, since a flatter band nearby can outweigh that state.", "The rest of the states lies in shells that aren't named, such as most elements' outer s, or in no orbital, as between the atoms. Most metals' empty p shells aren't projected on, so their neighbours' counts and shares take in part of that weight.", "These states are calculated without spin–orbit coupling, which would split Tl 6p and W 5d.", "The remaining notes are on the crystal's structure and ground state.", "The gap in r²SCAN+U may be too narrow, but a U on Mo or W can also open a gap in a crystal that is really a metal.", "The magnetic orders were compared without spin–orbit coupling, which is strong on W, and can change which is lowest.", "r²SCAN+U can choose the wrong magnetic order, or give one to a crystal that really has none."], "caution": "The crystal's structure or ground state is in some doubt; see the notes after the results.", "values": {"filled_shells": {"Tl 6s": {"electrons_per_atom": 1.8, "centre_eV": -4.06, "lower_mark_eV": -6.6, "upper_mark_eV": -1.8}, "Tl 6p": {"electrons_per_atom": 0.5, "centre_eV": -4.35, "lower_mark_eV": -6.4, "upper_mark_eV": -2.0}, "W 5d": {"electrons_per_atom": 3.8, "centre_eV": -2.5, "lower_mark_eV": -6.8, "upper_mark_eV": 0.0}, "F 2p": {"electrons_per_atom": 5.6, "centre_eV": -4.83, "lower_mark_eV": -6.6, "upper_mark_eV": -3.1}}, "shares_within_0.3_eV_of_the_valence_band_top_percent": {"W 5d": 70, "F 2p": 27, "Tl 6p": 1, "Tl 6s": 1, "the rest": 1}, "shares_within_0.3_eV_of_the_conduction_band_bottom_percent": {"Tl 6p": 79, "F 2p": 8, "Tl 6s": 4, "W 5d": 1, "the rest": 8}, "shares_of_the_highest_filled_state_percent": {"W 5d": 68, "F 2p": 29, "Tl 6p": 1, "Tl 6s": 1, "the rest": 1}, "shares_of_the_lowest_empty_state_percent": {"Tl 6p": 80, "F 2p": 4, "W 5d": 1, "Tl 6s": 1, "the rest": 13}}, "structure": {"cell": {"a": 12.694, "b": 4.182, "c": 10.88, "beta": 120.8}, "sites": [["Tl", "4i", 0.1861, 0, 0.7955], ["Tl", "4i", 0.4041, 0, 0.5957], ["W", "2a", 0, 0, 0], ["F", "2b", 0, 0.5, 0], ["F", "4i", 0.0553, 0, 0.2142], ["F", "4i", 0.1829, 0, 0.0548], ["F", "4i", 0.2062, 0, 0.5691]], "relaxed_in": "r²SCAN+U (U = 3 eV on W)", "starting_structure": "a calculated one from the Alexandria database"}, "ground_state": {"method": "r²SCAN+U", "program": "our DFT code", "energy_above_hull_meV_per_atom": 60, "magnetic_order": "antiferromagnetic"}, "notes_on_the_results": {"notes": ["The remaining notes are on the crystal's structure and ground state.", "The lowest calculated mixture of competing phases rests on the fitted energy of W, with which that metal's compounds are usually off by 0.1 eV for each of its atoms, and seldom by over 0.3. Alloys and other metal-rich compounds of W are left out in r²SCAN+U, and one of them might lower the mixture."]}, "run_times": {"this_property": ["Our DFT code, r²SCAN+U single point with density of states (24 atoms, 48 k-points, 378-point k-mesh for the density of states, spin-polarised): 78 s on 16 vCPUs (AMD EPYC)."]}}